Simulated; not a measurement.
{"formula": "YbNi4As2", "space_group": "P4_2/mnm", "property": "orbital make-up of the electronic states", "method": {"name": "r²SCAN, with Löwdin's projections of the states", "program": "our DFT code", "known_error": "In our tests on 61 crystals, our DFT code and VASP agreed within 0.05 eV on a centre and 1 point on a share nine times in ten, but another choice of orbitals often changes a share by 10 to 60% of itself, and typically moves a centre by 0.1 eV, or by 0.3 for an early metal's d and 0.7 for a metal's p."}, "notes": ["Our DFT code projects the states on free atoms' orbitals, made orthogonal by Löwdin's method, and our own script averages over energy, so counts and shares are approximate.", "A shell's centre is the mean energy of the middle 80% of its filled states, over all its element's atoms, and its marks are the means around their 10% and 90% points. Its count includes its share of the bonds, so a formally empty shell has one too.", "Energies are from the Fermi level, and states are counted down to −12 eV, or −17 for Yb 5d, As 4s and As 4p. A shell may have gaps between its marks, so its centre is a mean and needn't be a level. Weight in a distant band can pull a mark far out, and the centre too.", "Densities of states are of both spins, and are converged to about 5%, except beside narrow peaks and in dips. Those at the Fermi level are averaged over about 0.1 eV, so beside a steep edge they take in its tail.", "The rest of the states lies in shells that aren't named, such as most elements' outer s, or in no orbital, as between the atoms. Most metals' empty p shells aren't projected on, so their neighbours' counts and shares take in part of that weight.", "The d shell of Yb is wide enough to take in part of the neighbours' states, so its weight in the filled states and at the Fermi level can be too high.", "These states are calculated without spin–orbit coupling, which would split Yb 4f.", "The remaining notes are on the crystal's structure and ground state.", "r²SCAN binds trivalent Yb too weakly, by about 0.6 eV for each Yb atom beyond its usual error, and divalent YbCl₂ by 0.4, in our tests against measurement. It also puts Yb's filled 4f levels too high, which narrows the gap of a compound of divalent Yb or closes it."], "caution": "The crystal's structure or ground state is in some doubt; see the notes after the results.", "values": {"filled_shells": {"Yb 5d": {"electrons_per_atom": 2.3, "centre_eV": null, "lower_mark_eV": null, "upper_mark_eV": -0.8}, "Yb 4f": {"electrons_per_atom": 13.7, "centre_eV": -0.38, "lower_mark_eV": -0.5, "upper_mark_eV": -0.3}, "Ni 3d": {"electrons_per_atom": 8.8, "centre_eV": -1.94, "lower_mark_eV": -3.8, "upper_mark_eV": -0.6}, "As 4s": {"electrons_per_atom": 1.5, "centre_eV": -12.38, "lower_mark_eV": -13.1, "upper_mark_eV": -8.3}, "As 4p": {"electrons_per_atom": 3.8, "centre_eV": -4.69, "lower_mark_eV": -6.6, "upper_mark_eV": -1.6}}, "states_at_the_fermi_level_per_eV_per_atom": 0.89, "mean_states_per_eV_per_atom_in_ranges_from_the_fermi_level": {"−1.5 to 0 eV": 2.63, "−0.3 to 0 eV": 1.79, "0 to 0.3 eV": 0.67, "0 to 1.5 eV": 0.42}, "shares_at_the_fermi_level_percent": {"Ni 3d": 55, "Yb 4f": 20, "As 4p": 14, "Yb 5d": 7, "As 4s": 1, "the rest": 3}, "states_at_the_fermi_level_per_eV_per_atom_of_its_element": {"Yb 5d": 0.41, "Yb 4f": 1.25, "Ni 3d": 0.86, "As 4s": 0.029, "As 4p": 0.43}}, "structure": {"cell": {"a": 7.212, "c": 3.699}, "sites": [["Yb", "2a", 0, 0, 0], ["Ni", "8i", 0.1549, 0.5859, 0], ["As", "4f", 0.2806, 0.2806, 0]], "relaxed_in": "r²SCAN", "starting_structure": "a calculated one from the Materials Project"}, "ground_state": {"method": "r²SCAN", "program": "our DFT code", "energy_above_hull_meV_per_atom": 1, "magnetic_order": "none"}, "notes_on_the_results": {"notes": ["Part of Yb 5d lies far down, among the s bands, which pull its lower mark down to −12.4 eV, and can pull its centre too, which comes out at −4.67 eV, so neither is given as a value.", "Within 1.5 eV of the Fermi level the density of states, per eV and atom and averaged over about 0.1 eV, is highest (8.02) at −0.40 eV. It stays above half of that from −0.53 to −0.28 eV. Within 1.5 eV of the Fermi level it is lowest (0.18) at +1.05 eV.", "The remaining notes are on the crystal's structure and ground state.", "Spin–orbit coupling takes the ground state's density of states at the Fermi level from 0.89 to 1.15 per eV per atom. So large a change may come from a sharp peak, and is then unreliable."]}, "run_times": {"this_property": ["Our DFT code, r²SCAN single point with density of states (14 atoms, 250 k-points, 1,458-point k-mesh for the density of states): 38 s on 16 vCPUs (AMD EPYC)."]}}